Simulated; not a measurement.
{"formula": "Rb4P21I", "space_group": "Cmcm", "property": "orbital make-up of the electronic states", "method": {"name": "r²SCAN+rVV10, with Löwdin's projections of the states", "program": "our DFT code", "known_error": "In our tests on 61 crystals, our DFT code and VASP agreed within 0.05 eV on a centre and 1 point on a share nine times in ten, but another choice of orbitals often changes a share by 10 to 60% of itself, and typically moves a centre by 0.1 eV, or by 0.3 for an early metal's d and 0.7 for a metal's p."}, "notes": ["Our DFT code projects the states on free atoms' orbitals, made orthogonal by Löwdin's method, and our own script averages over energy, so counts and shares are approximate.", "A shell's centre is the mean energy of the middle 80% of its filled states, over all its element's atoms, and its marks are the means around their 10% and 90% points. Its count includes its share of the bonds, so a formally empty shell has one too.", "Energies are from the valence-band top, and states are counted down to −17 eV. A shell may have gaps between its marks, so its centre is a mean and needn't be a level. Weight in a distant band can pull a mark far out, and the centre too.", "The shares of the highest filled and the lowest empty state are means over any states that are degenerate with them. Those within 0.3 eV can differ, since a flatter band nearby can outweigh that state.", "The rest of the states lies in shells that aren't named, such as most elements' outer s, or in no orbital, as between the atoms. Most metals' empty p shells aren't projected on, so their neighbours' counts and shares take in part of that weight.", "These states are calculated without spin–orbit coupling, which would split I 5p and Rb 4p.", "The remaining notes are on the crystal's structure and ground state.", "The gap in r²SCAN+rVV10 is typically 20 to 30% too narrow, by our tests."], "values": {"filled_shells": {"Rb 4p": {"electrons_per_atom": 6.0, "centre_eV": -10.92, "lower_mark_eV": -11.1, "upper_mark_eV": -10.8}, "P 3p": {"electrons_per_atom": 3.4, "centre_eV": null, "lower_mark_eV": null, "upper_mark_eV": -0.8}, "I 5p": {"electrons_per_atom": 5.7, "centre_eV": -1.81, "lower_mark_eV": -2.1, "upper_mark_eV": -1.4}}, "shares_within_0.3_eV_of_the_valence_band_top_percent": {"P 3p": 94, "the rest": 6}, "shares_within_0.3_eV_of_the_conduction_band_bottom_percent": {"P 3p": 77, "the rest": 23}, "shares_of_the_highest_filled_state_percent": {"P 3p": 94, "I 5p": 1, "the rest": 6}, "shares_of_the_lowest_empty_state_percent": {"P 3p": 76, "the rest": 24}}, "structure": {"cell": {"a": 22.008, "b": 13.211, "c": 9.796}, "sites": [["Rb", "8e", 0.1204, 0, 0], ["Rb", "8g", 0.0846, 0.3351, 0.25], ["P", "4c", 0, 0.5423, 0.25], ["P", "8f", 0, 0.3512, 0.5858], ["P", "8g", 0.1728, 0.5562, 0.25], ["P", "8g", 0.2202, 0.223, 0.25], ["P", "8g", 0.2301, 0.061, 0.25], ["P", "16h", 0.0743, 0.2427, 0.6345], ["P", "16h", 0.1506, 0.3398, 0.5752], ["P", "16h", 0.2211, 0.2192, 0.5841], ["I", "4c", 0, 0.0906, 0.25]], "relaxed_in": "r²SCAN+rVV10", "starting_structure": "a measured one from the Crystallography Open Database"}, "ground_state": {"method": "r²SCAN+rVV10", "program": "our DFT code", "energy_above_hull_meV_per_atom": 0, "magnetic_order": "none"}, "notes_on_the_results": {"notes": ["Part of P 3p lies far down, among the s bands, which pull its lower mark down to −9.8 eV, and can pull its centre too, which comes out at −3.66 eV, so neither is given as a value.", "The highest energy at which Rb 4p holds most of the states is −10.69 eV, with no empty range between that and the next filled states."]}, "run_times": {"this_property": ["Our DFT code, r²SCAN+rVV10 single point with density of states (52 atoms, 3×3×3 k-mesh, 150-point k-mesh for the density of states): 2.3 min on 16 vCPUs (AMD EPYC)."]}}